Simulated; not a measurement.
{"formula": "Rh5Zn2SnB2", "space_group": "P4/mbm", "property": "Bader charges", "method": {"name": "r²SCAN, with Bader's analysis of the density", "program": "our DFT code", "known_error": "In our tests on over 100 crystals, our DFT code's and VASP's mean charges of an element differed by 0.01 e in the median, and by about 0.3 e at most, in perchlorates, where our DFT code's match a calculation with all the electrons."}, "notes": ["Sites are numbered by element in the order of the structure's list, and are given only where an element's atoms differ by 0.05 e or more.", "A Bader charge is not an oxidation state: in a salt it's usually smaller, and in an alloy it also counts how the atoms share the space.", "Our own script averages the atoms' charges, and gives any maximum of the density on a bond between two like atoms of a non-metal or metalloid to those atoms.", "Electrons between the atoms, as in an electride, count as an atom's unless the density has a maximum there.", "The values leave out spin–orbit coupling."], "values": {"mean_charges_e": {"Rh": -0.44, "Zn": 0.67, "Sn": 0.65, "B": 0.09}, "charges_of_unlike_sites_e": {"Rh1": -0.33, "Rh2": -0.46}, "mean_basin_volumes_Å3": {"Rh": 15.9, "Zn": 11.7, "Sn": 14.7, "B": 6.8}}, "structure": {"cell": {"a": 9.48, "c": 2.918}, "sites": [["Rh", "2c", 0, 0.5, 0.5], ["Rh", "8j", 0.0765, 0.2199, 0.5], ["Zn", "4g", 0.1754, 0.6754, 0], ["Sn", "2a", 0, 0, 0], ["B", "4g", 0.3772, 0.8772, 0]], "relaxed_in": "r²SCAN", "starting_structure": "a calculated one from the Alexandria database"}, "ground_state": {"method": "r²SCAN", "program": "our DFT code", "energy_above_hull_meV_per_atom": 93, "magnetic_order": "none"}, "run_times": {"this_property": ["Our DFT code, r²SCAN single point with Bader charges (20 atoms, 324 k-points): 23 s on 16 vCPUs (Intel Xeon)."]}}